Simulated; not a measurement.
{"formula": "Ti7TaN8", "space_group": "Fm-3m", "property": "a calculation that gave no result", "of": {"calculation": "a search for hops in a learned potential", "settings": {"ion": "N", "by": "interstitial"}}, "method": {"name": "a search for hops in a learned potential, for the crystal as relaxed in r²SCAN", "program": "UPET 0.3.1, and the DFT code"}, "structure": {"cell": {"a": 8.513}, "sites": [["Ti", "4a", 0, 0, 0], ["Ti", "24d", 0, 0.25, 0.25], ["Ta", "4b", 0.5, 0.5, 0.5], ["N", "8c", 0.25, 0.25, 0.25], ["N", "24e", 0.2483, 0, 0]], "relaxed_in": "r²SCAN", "starting_structure": "an ordered model of a disordered alloy, made by putting other elements into a structure from the Materials Project or the Crystallography Open Database and relaxing it with the learned potential PET-OMat"}, "ground_state": {"method": "r²SCAN", "program": "dft", "energy_above_hull_meV_per_atom": 30, "magnetic_order": "none"}, "notes_on_the_results": {"notes": ["No barrier is given for interstitial N, since the search in the learned potential failed to reach the saddle of a hop that may decide the barrier, and a second search, in PET-OMat, gave no sound path either. So DFT had no sound path to calculate. The search ran in the learned potential PET-MAD, in a supercell of 64 atoms that repeats every 8.5 Å, with the crystal's lattice held. The interstitial and its saddles were then relaxed again in a cell of 256 atoms (14.7 Å), whose energies are given. In PET-MAD the perfect supercell is slightly unstable: relaxed from small random shifts, its atoms end up to 0.06 Å from their sites, and its energy falls by 0.8 meV per atom, or 0.05 eV in all. The hops are those of the distorted supercell, with one of each kind standing for the rest. The interstitial can rest in several forms. Form A is at (0.25, 0.31, 0.31), with 4 Ti at 1.91 to 2.13 Å and 1 N at 1.35 Å. Form B, which is 0.35 eV higher, is at (0.05, 0.05, 0.29), with 2 Ti at 1.94 Å, 1 Ta at 2.03 Å and 1 N at 1.35 Å. Form C, which is 0.11 eV higher, is at (0.00, 0.06, 0.19), with 4 Ti at 1.90 to 2.14 Å and 1 N at 1.34 Å. Energies are counted from the interstitial's lowest form. The interstitial's lowest hop is one from form C to form B, of 0.69 Å along ⟨110⟩, with its saddle at 0.35 eV. Of 40 candidate hops, 5 were followed to a saddle, and 4 of those proved to be several hops in a row. Halfway along, and roughly relaxed by the potential in the smaller cell, 2 hops whose saddles weren't reached lie at 0.24 eV and 0.68 eV. The search broke down there, so that is no result. Their bands had their highest images at 39.82 eV and 52.78 eV when given up, which is no result either. The search was then repeated with PET-OMat as the potential. Halfway along, and roughly relaxed by the potential in the smaller cell, 2 hops whose saddles weren't reached lie at 0.48 eV (though its saddle is probably over 0.56) and 0.86 eV. The search broke down there, so that is no result. Their bands had their highest images at 1.70 eV and 21.12 eV when given up, which is no result either. Every barrier, place, length and energy here, but the perfect crystal's, comes from structures that the learned potential relaxed and DFT didn't. Fixed settings of the search for hops, unless a run says otherwise: BFGS relaxes the defect's forms to 0.015 eV/Å or for 150 steps, whichever comes first. A band starts with 5 to 9 images between its ends, and has springs of 1 eV/Å² and the improved tangent. FIRE moves it to 0.3 eV/Å or for 25 steps, and then, with its top image climbing and looser limits for the others, to 0.04 eV/Å or for 80 steps. A band that passes a resting place is split there. A top image that hasn't settled is then moved on its own, by BFGS. A hop is given up if its ends relax to other places, if over 0.12 eV/Å is left on its top image, or if an atom jumps over 2.2 Å between images. In a larger cell BFGS relaxes each form and saddle to 0.01 eV/Å or for 110 steps, with a saddle kept from moving along its band. Any band still running 120 minutes into the search is stopped, and so is any relaxation at 180 minutes. Within one search, any second potential only recalculates the energies, with no atom moved, and its figures aren't given here."]}, "run_times": {"this_calculation": ["The learned potential PET-MAD, relaxations and nudged elastic bands for an interstitial's hops (65 atoms, at least 5 paths, minima and saddles relaxed again with 257 atoms): 76 min on 16 vCPUs (Intel Xeon).", "The learned potential PET-OMat, relaxations and nudged elastic bands for an interstitial's hops (65 atoms, at least 5 paths, minima and saddles relaxed again with 257 atoms): 19 min on 16 vCPUs (Intel Xeon).", "Together these used 25 vCPU-hours."]}}